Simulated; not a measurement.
{"formula": "TlPb2Cl5", "space_group": "P2_1/c", "property": "band gap", "method": {"name": "HSE06, without phonons or spin–orbit coupling, but for the values that name the coupling", "program": "dft", "known_error": "In our tests on ten halides of Tl or Pb, HSE06 without spin–orbit coupling missed the measured gap by 0.3 eV on average, either way."}, "notes": ["The change that spin–orbit coupling makes to the gap is from HSE06 made self-consistent with it.", "HSE06's band edges weren't searched for again with the coupling, so its gap with that may really be narrower.", "In our tests on five halides of Tl or Pb, HSE06's gap with the coupling was 0.4 to 1.0 eV narrower than the measured one."], "caution": "The crystal's structure or ground state is in some doubt; see the notes after the results.", "values": {"band_gap_eV": 4.18, "gap_type": "direct", "valence_top_at": "Γ", "conduction_bottom_at": "Γ", "least_direct_gap_eV": 4.18, "band_gap_with_spin_orbit_eV": 3.68, "least_direct_gap_with_spin_orbit_eV": 3.68}, "structure": {"cell": {"a": 8.915, "b": 7.851, "c": 12.4, "beta": 90.19}, "sites": [["Tl", "4e", 0.0109, 0.0526, 0.1666], ["Pb", "4e", 0.2464, 0.569, 0.0069], ["Pb", "4e", 0.495, 0.5167, 0.3244], ["Cl", "4e", 0.0422, 0.1777, 0.4167], ["Cl", "4e", 0.2692, 0.6868, 0.7766], ["Cl", "4e", 0.2763, 0.1556, 0.6886], ["Cl", "4e", 0.2787, 0.5389, 0.5011], ["Cl", "4e", 0.4572, 0.167, 0.4041]], "relaxed_in": "r²SCAN+rVV10", "starting_structure": "a calculated one from the Materials Project"}, "ground_state": {"method": "r²SCAN+rVV10", "program": "dft", "energy_above_hull_meV_per_atom": 0, "band_gap_eV": 3.65, "band_gap_with_spin_orbit_eV": 3.14, "magnetic_order": "none"}, "notes_on_the_results": {"notes": ["The remaining notes are on the crystal's structure and ground state.", "The ground state's band edges weren't searched for again with spin–orbit coupling, so its gap with that may be too wide."]}, "run_times": {"this_property": ["HSE06 single point with band energies (32 atoms, 8 k-points, bands at 4 k-points): 31 s on 32 vCPUs (AMD EPYC).", "HSE06 single point (32 atoms, 8 k-points): 23 s on 32 vCPUs (AMD EPYC).", "HSE06+SOC single point (32 atoms, 8 k-points): 2.0 min on 32 vCPUs (AMD EPYC).", "Together these used 93 vCPU-minutes."]}}